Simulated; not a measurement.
{"formula": "Pt", "space_group": "Fm-3m", "property": "the elastic constants, and the bulk, shear and Young's moduli", "method": {"name": "small strains, starting from the crystal as relaxed in SCAN", "program": "VASP 6.6.1", "run_in": "SCAN", "as_run": ["VASP strained the relaxed crystal, in SCAN."], "in_general": "The cell is strained slightly along each independent direction, its atoms are relaxed, and the elastic constants are read from the stresses, in the ground state's own method and magnetic order. The moduli are Hill's means for a dense polycrystal at 0 K. They say how a perfect crystal gives at first, and nothing of when it yields or breaks. Our DFT code, VASP or ABINIT gives the forces and stresses, and our own scripts fit the constants to them. Outside our DFT code they also relax the atoms, and they correct VASP's stress for its cutoff."}, "notes": ["VASP strained the relaxed crystal, in SCAN."], "caution": "Some of these results are doubtful; see the notes after them.", "values": {"bulk_modulus_in_GPa": null, "shear_modulus_in_GPa": null, "Young's_modulus_in_GPa": null}, "structure": {"cell": {"a": 3.913}, "sites": [["Pt", "4a", 0, 0, 0]], "relaxed_in": "SCAN", "starting_structure": "a measured one from the Crystallography Open Database"}, "notes_on_the_results": {"notes": ["Stiffness: no reliable result. A strained cell lies 0.9 meV per atom lower than it would if its stress were linear in the strain, so the stresses give no reliable elastic constants. That can happen where a strain lets an open shell's orbitals or spins settle into another state, or where the crystal is near an instability.", "A linear fit to the stresses all the same gives, in GPa, C₁₁ = 320, C₁₂ = 252, C₄₄ = 56.1 (atoms relaxed under strains of about 2%). Hill's mean of those gives a bulk modulus of 274 GPa and a shear modulus of 45.8 GPa. These numbers may be far off, and don't count as results."]}, "run_times": {"this_calculation": ["The learned potential PET-OMat, finite-difference Hessian to precondition DFT's relaxation, 4 runs (1 atom): 1 s each on 4 vCPUs (Intel Xeon), summing to 4 s.", "VASP, SCAN relaxation in a fixed cell for the elastic constants, 4 runs (1 atom, 29×29×29 k-mesh, spin-polarised, 1 step): 62 s to 23 min each on 16 vCPUs, summing to 51 min.", "Together these used 14 vCPU-hours."]}}